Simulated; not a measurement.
{"formula": "K4AuBr2Cl", "space_group": "P2/m", "property": "band gap", "method": {"name": "HSE06, without phonons or spin–orbit coupling, but for the values that name the coupling", "program": "dft", "known_error": "In our tests on 150 semiconductors to which it gave 1 to 4 eV, HSE06 missed the measured gap by 0.3 eV on average, and was up to about 1 eV too narrow in ionic ones."}, "notes": ["The change that spin–orbit coupling makes to the gap is from HSE06 made self-consistent with it.", "In our tests on 16 gaps under 4 eV, HSE06 with the coupling was 0.2 eV narrower than measured on average, and it can be 1 eV narrower in an ionic crystal.", "Coordinates of k are in the reciprocal axes of the conventional cell."], "values": {"band_gap_eV": 3.82, "gap_type": "direct", "valence_top_at": "zone-boundary point k = (0, 0.5, 0)", "conduction_bottom_at": "zone-boundary point k = (0, 0.5, 0)", "least_direct_gap_eV": 3.82, "band_gap_with_spin_orbit_eV": 3.74, "least_direct_gap_with_spin_orbit_eV": 3.74}, "structure": {"cell": {"a": 7.923, "b": 4.563, "c": 7.964, "beta": 109.3}, "sites": [["K", "2m", 0.2427, 0, 0.7407], ["K", "2n", 0.2482, 0.5, 0.257], ["Au", "1a", 0, 0, 0], ["Br", "1e", 0.5, 0.5, 0], ["Br", "1g", 0.5, 0, 0.5], ["Cl", "1f", 0, 0.5, 0.5]], "relaxed_in": "r²SCAN+rVV10", "starting_structure": "a calculated one from the Alexandria database"}, "ground_state": {"method": "r²SCAN+rVV10", "program": "dft", "energy_above_hull_meV_per_atom": 43, "band_gap_eV": 3.56, "band_gap_with_spin_orbit_eV": 3.45, "magnetic_order": "none"}, "run_times": {"this_property": ["HSE06 single point (8 atoms, 16 k-points): 7 s on 16 vCPUs (Intel Xeon).", "HSE06 single point with band energies (8 atoms, 18 k-points, bands at 1 k-point): 10 s on 16 vCPUs (Intel Xeon).", "HSE06+SOC single point with band energies (8 atoms, 18 k-points, bands at 1 k-point): 33 s on 16 vCPUs (Intel Xeon).", "Together these used 13 vCPU-minutes."]}}